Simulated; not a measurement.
{"formula": "BaPrTcN4", "space_group": "P2_1/m", "property": "effective masses", "method": {"name": "r²SCAN without spin–orbit coupling or phonons, as the bare bands' conductivity masses, averaged over each edge's carriers at 300 K", "program": "Our DFT code and BoltzTraP2 26.3.1", "known_error": "We have no test with 4f electrons in the core, and in our tests against HSE06 with spin–orbit coupling, r²SCAN's mean masses were 8% off for the electrons of 12 semiconductors and 13% off for the holes of nine, which were mostly too light."}, "notes": ["A carrier's mass is the harmonic mean over directions.", "The distance to the next band is the least at one k-point, among the states within 0.1 eV of the edge.", "Real 4f levels, which are left out, can lie within the gap, and then take the place of a band edge.", "Coordinates of k are in the reciprocal axes of the conventional cell.", "The remaining notes are on the crystal's structure and ground state.", "Pr is calculated as trivalent, with its 4f electrons held in the core, so their moment and levels are left out. Its PAW file is pslibrary's, regenerated with an added f projector that was set by agreement with VASP.", "The gap in r²SCAN is usually too narrow, but the 4f levels that are left out, above all Pr's and Tb's, can really lie inside a wide gap, and make the real one narrower still."], "structure": {"cell": {"a": 6.092, "b": 5.87, "c": 7.465, "beta": 106.82}, "sites": [["Ba", "2e", 0.2161, 0.25, 0.4275], ["Pr", "2e", 0.2833, 0.25, 0.9485], ["Tc", "2e", 0.7414, 0.25, 0.823], ["N", "2e", 0.9213, 0.25, 0.0576], ["N", "2e", 0.9254, 0.25, 0.6719], ["N", "4f", 0.4505, 0.508, 0.2144]], "relaxed_in": "r²SCAN", "starting_structure": "a calculated one from the Alexandria database"}, "values": {"electron_mass_mₑ": 1.4, "electron_masses_by_direction_mₑ": {"along b": 0.87, "at 5° from c": 1.2, "at 5° from the normal to the bc plane": 5.7}, "electron_density_of_states_mass_mₑ": 2.3, "effective_density_of_conduction_states_at_300_K_per_cm3": 8.5e+19, "conduction_bottom_at": "Γ", "distance_to_the_next_conduction_band_eV": 0.44, "hole_mass_mₑ": 2.9, "hole_masses_by_direction_mₑ": {"along b": 1.2, "at 10° from the normal to the ab plane": 7.4, "at 10° from a": 12}, "hole_density_of_states_mass_mₑ": 4.3, "effective_density_of_valence_states_at_300_K_per_cm3": 2.3e+20, "valence_top_at": "zone-boundary point k = (0.5, 0, 0)", "distance_to_the_next_valence_band_eV": 0.17}, "ground_state": {"method": "r²SCAN", "program": "our DFT code", "energy_above_hull_meV_per_atom": 0, "magnetic_order_without_4f_moments": "none"}, "run_times": {"this_property": ["Our DFT code, r²SCAN single point with band energies, 5 runs (14 atoms, 36 k-points): from 9 s (bands at 63 k-points) to 20 s (bands at 287 k-points) on 16 vCPUs (Intel Xeon), summing to 73 s.", "BoltzTraP2, band interpolation and Boltzmann transport (14 atoms, 7 bands, 568 irreducible k-points): 7 s on 4 vCPUs (AMD EPYC).", "Together these used 20 vCPU-minutes."]}}